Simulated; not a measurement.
{"material": "MgNiBi", "structure_type": "space group F-43m", "space_group": "F-43m (216)", "method": "Plane-wave PAW DFT, on a perfect, fully ordered crystal. r²SCAN, PBEsol and RPBE each relaxed it at 0 K within its space group, and searched its primitive cell for a lower electronic or magnetic state. Each keeps its own lattice. The main method is r²SCAN, whose lattice and moments any further method takes, with no such search. Spin–orbit coupling is left out unless it's named. The linearised Boltzmann equation was solved with harmonic phonons and their couplings from density-functional perturbation theory. It leaves out thermal expansion, anharmonicity, defects, and scattering by other electrons or by spins. A mean resistivity is that of the mean conductivity. A mean free path is the Fermi surface's ρλ over the resistivity, unless it's weighted by the current.", "lab_check": "This method missed its lab check. At room temperature the main method differed from the measured phonon-limited resistivities of 10 compounds by a factor of 1.6 on average (7 too low). Studies of one compound can differ by 70%. It differed from 16 less certain values, most of which include defects' resistance, by a factor of 1.9 on average (15 too low).", "conventional_cell_by_method": {"r²SCAN": {"a_A": 6.2001}, "PBEsol": {"a_A": 6.1803}, "RPBE": {"a_A": 6.3455}}, "primitive_cell_in_r²SCAN": {"vectors_A": [[0.0, 3.1001, 3.1001], [3.1001, 0.0, 3.1001], [3.1001, 3.1001, 0.0]], "fractional_sites": [["Mg", 0.0, 0.0, 0.0], ["Ni", 0.25, 0.25, 0.25], ["Bi", 0.5, 0.5, 0.5]]}, "by_method": {"r²SCAN": {"resistivity_uohm_cm": {"295 K": 9.95, "373 K": 12.8, "673 K": 23.4}, "at_295_K": {"mean_free_path_nm": 11.3, "current_weighted_mean_free_path_nm": 11.8}, "on_the_0_K_Fermi_surface": {"electron_phonon_coupling": 0.29, "transport_coupling": 0.283, "log_mean_phonon_meV": 14.1, "squared_plasma_energy_eV2": 32.4}}, "PBEsol": {"resistivity_uohm_cm": {"295 K": 9.68, "373 K": 12.4, "673 K": 22.7}, "at_295_K": {"mean_free_path_nm": 11.7, "current_weighted_mean_free_path_nm": 12.3}, "on_the_0_K_Fermi_surface": {"electron_phonon_coupling": 0.279, "transport_coupling": 0.27, "log_mean_phonon_meV": 13.6, "squared_plasma_energy_eV2": 31.7}}, "RPBE": {"resistivity_uohm_cm": {"295 K": 11.4, "373 K": 14.7, "673 K": 27.3}, "at_295_K": {"mean_free_path_nm": 10.9, "current_weighted_mean_free_path_nm": 11.4}, "on_the_0_K_Fermi_surface": {"electron_phonon_coupling": 0.281, "transport_coupling": 0.268, "log_mean_phonon_meV": 12.9, "squared_plasma_energy_eV2": 27.0}}, "r²SCAN with spin–orbit coupling": {"resistivity_uohm_cm": {"295 K": 11.8, "373 K": 15.2, "673 K": 28.0}, "at_295_K": {"mean_free_path_nm": 10.7, "current_weighted_mean_free_path_nm": 11.2}, "on_the_0_K_Fermi_surface": {"electron_phonon_coupling": 0.274, "transport_coupling": 0.266, "log_mean_phonon_meV": 14.1, "squared_plasma_energy_eV2": 25.7}}}, "mean_resistivity_at_295_K": {"range_across_methods_as_percent_of_their_mean": 20.0, "over_copper's_in_the_same_functional": {"r²SCAN": 6.0, "PBEsol": 5.97, "RPBE": 6.12, "r²SCAN with spin–orbit coupling": 7.14}}, "convergence_in_r²SCAN_at_295_K": {"meshes": {"electrons": [16, 16, 16], "phonons": [4, 4, 4], "scattering": [16, 16, 16]}, "compared_with": {"electrons": [24, 24, 24], "phonons": [6, 6, 6], "scattering": [24, 24, 24]}, "largest_change_of_the_resistivity_along_an_axis_percent": -0.1}, "run_times": ["r²SCAN relaxation of the crystal, with a search for lower electronic states, in the DFT code (3 atoms): 22 s on 32 vCPUs (AMD EPYC).", "PBEsol relaxation of the crystal, with a search for lower electronic states, in the DFT code (3 atoms): 14 s on 32 vCPUs (AMD EPYC).", "RPBE relaxation of the crystal, with a search for lower electronic states, in the DFT code (3 atoms): 37 s on 32 vCPUs (AMD EPYC 9755).", "r²SCAN phonons and phonon-limited resistivity, in the DFT code, 2 runs (3 atoms): 260 to 351 s each on 32 vCPUs (AMD EPYC, AMD EPYC 9755).", "PBEsol phonons and phonon-limited resistivity, in the DFT code, 2 runs (3 atoms): 159 to 222 s each on 32 vCPUs (AMD EPYC, Intel Xeon).", "RPBE phonons and phonon-limited resistivity, in the DFT code, 2 runs (3 atoms): 222 to 254 s each on 32 vCPUs (AMD EPYC 9755).", "r²SCAN with spin–orbit coupling phonons and phonon-limited resistivity, in the DFT code, 2 runs (3 atoms): 951 to 1,010 s each on 32 vCPUs (AMD EPYC).", "r²SCAN phonons and phonon-limited resistivity, in the DFT code (3 atoms): 99 s on one H100."]}